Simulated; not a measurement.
{"material": "β-Ga₂O₃/β-In₀.₂₅Ga₁.₇₅O₃ on β-Ga₂O₃(010)", "family": "junctions of β-Ga₂O₃'s alloys", "design": {"substrate": "beta-Ga2O3", "face": "010", "first": "beta-Ga2O3", "second": "beta-In0.25Ga1.75O3"}, "junction": "β-Ga₂O₃/β-In₀.₂₅Ga₁.₇₅O₃ on β-Ga₂O₃(010)", "structure": "β-gallia", "substrate": "β-Ga₂O₃", "face": "(010)", "method": {"program": "dft", "version": "0.2.0 for most permittivities and relaxations of superlattices", "settings": "PAW at 520 eV. Each layer is relaxed in r²SCAN as a strained bulk crystal. Its band edges are those of a dielectric-dependent hybrid, which is PBE0 with its share of exact exchange set once to the inverse of the layer's electronic permittivity in r²SCAN. r²SCAN adds the shifts from a finer k-mesh and from spin–orbit coupling. The potentials at the atoms of an r²SCAN superlattice line up the two layers, whose middles are held while the interfaces relax, and the barriers are the mean of its two interfaces'."}, "check_against_measurements": {"summary": "The barrier for electrons was compared with 10 measured junctions of β-(Al,Ga)₂O₃ on β-Ga₂O₃ (Bhuiyan et al., 2020, 2021 and 2023; Wakabayashi et al., 2018), each a valence offset from photoemission plus measured gaps, with up to 52% Al, which was rounded to eighths. Its mean error was 0.07 eV in a value and 0.12 eV in a change between two junctions, but nine of the ten come from one laboratory and are uncertain by 0.15 to 0.2 eV, and four are on (100), which isn't offered here since its calculated value depends by up to 0.2 eV on where the alloy's cell is cut. The barrier for holes, on which the type of alignment rests, failed its check, and the face's effect, alloys with In or more Al, other substrates and the gaps are unchecked.", "properties": {"barrier for electrons": {"bar": "met", "least_change_taken_as_resolved": "0.2 eV"}}, "failed": {"barrier for holes": "an error in a change of 0.133 eV, against a bar of 0.06 and 0.125 for predicting no change"}}, "warnings": "An alloy is one small ordered cell, the interfaces are undoped, and the atoms don't vibrate. Whether a layer could be grown, or would relax its strain, separate or take another structure, is untested.", "definitions": "The barrier for electrons is the second layer's conduction edge less the first's, and that for holes is the first's valence edge less the second's. Of the four methods, the last is the result, and the only one that the check against measurements speaks of. The substrate only sets the lattice in the plane. Strain is positive under tension, against a lattice that in an alloy is interpolated linearly between calculated ones.", "barriers_from_the_first_layer_into_the_second_eV": {"r²SCAN": {"electrons": -0.216, "holes": 0.059}, "HSE06": {"electrons": -0.228, "holes": 0.056}, "dielectric-dependent hybrid": {"electrons": -0.237, "holes": 0.042}, "that hybrid with spin–orbit coupling": {"electrons": -0.237, "holes": 0.043}}, "calculated_alignment": "between straddling and staggered, as one barrier is under 0.1 eV", "layers": [{"material": "β-Ga₂O₃", "is_an_ordered_model_of_an_alloy": false, "strains_along_the_cell_vectors_in_the_plane_percent": [0.0, 0.0], "principal_strains_in_the_plane_percent": [0.0, 0.0], "strain_along_the_growth_percent": -0.0, "mean_bonds_A": {"Ga–O": 1.998, "Ga–O in tetrahedra": 1.844}, "electronic_permittivity_r2scan": 3.77, "share_of_exact_exchange": 0.265, "orbitals_of_the_edges_r2scan": {"valence": {"O 2p": 0.986, "Ga 4p": 0.005, "Ga 3d": 0.007}, "conduction": {"O 2s": 0.318, "O 2p": 0.009, "Ga 4s": 0.66, "Ga 4p": 0.012}}, "gap_eV": {"r²SCAN": 3.023, "HSE06": 4.17, "dielectric-dependent hybrid": 5.04, "that hybrid with spin–orbit coupling": 5.041}, "structure_before_relaxing_A": {"symbols": ["O", "O", "O", "O", "O", "O", "O", "O", "O", "O", "O", "O", "Ga", "Ga", "Ga", "Ga", "Ga", "Ga", "Ga", "Ga"], "cell": [[5.809, 0.0, 0.0], [-2.925066, 11.899769, 0.0], [0.0, 0.0, 3.039]], "positions": [[0.156354, 1.963462, 0.0], [2.764431, 2.05866, 0.0], [0.04208, 5.902285, 0.0], [2.841854, 5.997484, 0.0], [0.119503, 9.841109, 0.0], [2.72758, 9.936307, 0.0], [4.304387, 0.047599, 1.5195], [1.582036, 3.891225, 1.5195], [4.190113, 3.986423, 1.5195], [-1.306179, 7.913346, 1.5195], [1.301898, 8.008545, 1.5195], [-1.420453, 11.85217, 1.5195], [2.990452, 4.045922, 0.0], [-0.106518, 7.853848, 0.0], [1.356015, 1.903963, 1.5195], [1.527919, 9.995806, 1.5195], [4.354899, 1.070979, 0.0], [-1.470965, 10.82879, 0.0], [-0.008432, 4.878905, 1.5195], [2.892366, 7.020864, 1.5195]]}, "structure_after_relaxing_A": {"symbols": ["O", "O", "O", "O", "O", "O", "O", "O", "O", "O", "O", "O", "Ga", "Ga", "Ga", "Ga", "Ga", "Ga", "Ga", "Ga"], "cell": [[5.809, 0.0, 0.0], [-2.925066, 11.899769, 0.0], [0.0, 0.0, 3.038931]], "positions": [[0.15384, 1.95406, 0.0], [2.766487, 2.062662, 0.0], [0.036774, 5.905395, 0.0], [2.84716, 5.994374, 0.0], [0.117447, 9.837107, 0.0], [2.730094, 9.945709, 0.0], [4.309693, 0.04449, 1.519465], [1.57998, 3.887223, 1.519465], [4.192627, 3.995825, 1.519465], [-1.308693, 7.903944, 1.519465], [1.303954, 8.012546, 1.519465], [-1.425759, 11.855279, 1.519465], [2.983887, 4.061075, 0.0], [-0.099953, 7.838694, 0.0], [1.36258, 1.88881, 1.519465], [1.521354, 10.01096, 1.519465], [4.352297, 1.077577, 0.0], [-1.468363, 10.822192, 0.0], [-0.00583, 4.872308, 1.519465], [2.889764, 7.027461, 1.519465]]}}, {"material": "β-In₀.₂₅Ga₁.₇₅O₃", "is_an_ordered_model_of_an_alloy": true, "strains_along_the_cell_vectors_in_the_plane_percent": [-0.89, -1.46], "principal_strains_in_the_plane_percent": [-1.8, -0.75], "strain_along_the_growth_percent": 0.91, "mean_bonds_A": {"In–O": 2.131, "Ga–O": 2.003, "Ga–O in tetrahedra": 1.841}, "electronic_permittivity_r2scan": 3.8, "share_of_exact_exchange": 0.263, "orbitals_of_the_edges_r2scan": {"valence": {"O 2p": 0.984, "Ga 3d": 0.012}, "conduction": {"O 2s": 0.313, "O 2p": 0.016, "In 5s": 0.104, "Ga 4s": 0.558, "Ga 4p": 0.008}}, "gap_eV": {"r²SCAN": 2.866, "HSE06": 3.999, "dielectric-dependent hybrid": 4.845, "that hybrid with spin–orbit coupling": 4.846}, "structure_before_relaxing_A": {"symbols": ["O", "O", "O", "O", "O", "O", "O", "O", "O", "O", "O", "O", "In", "Ga", "Ga", "Ga", "Ga", "Ga", "Ga", "Ga"], "cell": [[5.809, 0.0, 0.0], [-2.925066, 11.899769, 0.0], [0.0, 0.0, 3.109887]], "positions": [[0.156354, 1.963462, 0.0], [2.764431, 2.05866, 0.0], [0.04208, 5.902285, 0.0], [2.841854, 5.997484, 0.0], [0.119503, 9.841109, 0.0], [2.72758, 9.936307, 0.0], [4.304387, 0.047599, 1.554943], [1.582036, 3.891225, 1.554943], [4.190113, 3.986423, 1.554943], [-1.306179, 7.913346, 1.554943], [1.301898, 8.008545, 1.554943], [-1.420453, 11.85217, 1.554943], [2.990452, 4.045922, 0.0], [-0.106518, 7.853848, 0.0], [1.356015, 1.903963, 1.554943], [1.527919, 9.995806, 1.554943], [4.354899, 1.070979, 0.0], [-1.470965, 10.82879, 0.0], [-0.008432, 4.878905, 1.554943], [2.892366, 7.020864, 1.554943]]}, "structure_after_relaxing_A": {"symbols": ["O", "O", "O", "O", "O", "O", "O", "O", "O", "O", "O", "O", "In", "Ga", "Ga", "Ga", "Ga", "Ga", "Ga", "Ga"], "cell": [[5.809, 0.0, 0.0], [-2.925066, 11.899769, 0.0], [0.0, 0.0, 3.114015]], "positions": [[0.124388, 1.845906, 0.0], [2.699925, 1.914198, 0.0], [0.081473, 5.960516, -0.0], [2.884806, 6.1848, -0.0], [0.124481, 9.860143, -0.0], [2.716073, 9.915965, 0.0], [4.298058, 0.012219, 1.557008], [1.491757, 3.828511, 1.557008], [4.354042, 3.953221, 1.557008], [-1.255547, 7.968567, 1.557008], [1.29488, 8.059449, 1.557008], [-1.4658, 11.780909, 1.557008], [2.986466, 4.070566, -0.0], [-0.081876, 7.893461, -0.0], [1.287049, 1.800405, 1.557008], [1.520232, 10.016515, 1.557008], [4.311477, 0.996902, 0.0], [-1.484358, 10.798468, 0.0], [0.034155, 4.96661, 1.557008], [2.917659, 7.170362, 1.557008]]}}], "superlattice": {"thicknesses_A": {"β-Ga₂O₃": 10.6, "β-In₀.₂₅Ga₁.₇₅O₃": 10.9}, "atoms_held": [2, 5, 9, 12, 16, 19, 22, 25, 29, 32, 36, 39, 44, 47, 50, 53, 58, 61, 64, 67, 71, 74, 78, 81, 85, 88, 93, 96, 100, 103, 107, 110, 113, 116, 121, 124, 127, 130, 135, 138], "structure_before_relaxing_A": {"symbols": ["O", "O", "O", "O", "O", "O", "O", "O", "O", "O", "O", "O", "O", "O", "O", "O", "O", "O", "O", "O", "O", "O", "O", "O", "O", "O", "O", "O", "O", "O", "O", "O", "O", "O", "O", "O", "O", "O", "O", "O", "O", "O", "Ga", "Ga", "Ga", "Ga", "Ga", "Ga", "Ga", "Ga", "Ga", "Ga", "Ga", "Ga", "Ga", "Ga", "Ga", "Ga", "Ga", "Ga", "Ga", "Ga", "Ga", "Ga", "Ga", "Ga", "Ga", "Ga", "Ga", "Ga", "O", "O", "O", "O", "O", "O", "O", "O", "O", "O", "O", "O", "O", "O", "O", "O", "O", "O", "O", "O", "O", "O", "O", "O", "O", "O", "O", "O", "O", "O", "O", "O", "O", "O", "O", "O", "O", "O", "O", "O", "O", "O", "In", "In", "In", "Ga", "Ga", "Ga", "Ga", "Ga", "Ga", "Ga", "Ga", "Ga", "Ga", "Ga", "Ga", "Ga", "Ga", "Ga", "Ga", "Ga", "Ga", "Ga", "Ga", "Ga", "Ga", "Ga", "Ga", "Ga"], "cell": [[5.809, 0.0, 0.0], [-2.925066, 11.899769, 0.0], [0.0, 0.0, 21.535311]], "positions": [[0.15384, 1.95406, 0.0], [0.15384, 1.95406, 3.038931], [0.15384, 1.95406, 6.077862], [0.15384, 1.95406, 9.116793], [2.766487, 2.062662, 3.038931], [2.766487, 2.062662, 6.077862], [2.766487, 2.062662, 9.116793], [0.036774, 5.905395, 0.0], [0.036774, 5.905395, 3.038931], [0.036774, 5.905395, 6.077862], [0.036774, 5.905395, 9.116793], [2.84716, 5.994374, 3.038931], [2.84716, 5.994374, 6.077862], [2.84716, 5.994374, 9.116793], [0.117447, 9.837107, 0.0], [0.117447, 9.837107, 3.038931], [0.117447, 9.837107, 6.077862], [0.117447, 9.837107, 9.116793], [2.730094, 9.945709, 3.038931], [2.730094, 9.945709, 6.077862], [2.730094, 9.945709, 9.116793], [4.309693, 0.04449, 1.519465], [4.309693, 0.04449, 4.558396], [4.309693, 0.04449, 7.597327], [1.57998, 3.887223, 1.519465], [1.57998, 3.887223, 4.558396], [1.57998, 3.887223, 7.597327], [1.57998, 3.887223, 10.636258], [4.192627, 3.995825, 1.519465], [4.192627, 3.995825, 4.558396], [4.192627, 3.995825, 7.597327], [-1.308693, 7.903944, 1.519465], [-1.308693, 7.903944, 4.558396], [-1.308693, 7.903944, 7.597327], [-1.308693, 7.903944, 10.636258], [1.303954, 8.012546, 1.519465], [1.303954, 8.012546, 4.558396], [1.303954, 8.012546, 7.597327], [-1.425759, 11.855279, 1.519465], [-1.425759, 11.855279, 4.558396], [-1.425759, 11.855279, 7.597327], [-1.425759, 11.855279, 10.636258], [2.983887, 4.061075, 0.0], [2.983887, 4.061075, 3.038931], [2.983887, 4.061075, 6.077862], [2.983887, 4.061075, 9.116793], [-0.099953, 7.838694, 3.038931], [-0.099953, 7.838694, 6.077862], [-0.099953, 7.838694, 9.116793], [1.36258, 1.88881, 1.519465], [1.36258, 1.88881, 4.558396], [1.36258, 1.88881, 7.597327], [1.521354, 10.01096, 1.519465], [1.521354, 10.01096, 4.558396], [1.521354, 10.01096, 7.597327], [1.521354, 10.01096, 10.636258], [4.352297, 1.077577, 0.0], [4.352297, 1.077577, 3.038931], [4.352297, 1.077577, 6.077862], [4.352297, 1.077577, 9.116793], [-1.468363, 10.822192, 3.038931], [-1.468363, 10.822192, 6.077862], [-1.468363, 10.822192, 9.116793], [-0.00583, 4.872308, 1.519465], [-0.00583, 4.872308, 4.558396], [-0.00583, 4.872308, 7.597327], [2.889764, 7.027461, 1.519465], [2.889764, 7.027461, 4.558396], [2.889764, 7.027461, 7.597327], [2.889764, 7.027461, 10.636258], [0.124388, 1.845906, 12.193266], [0.124388, 1.845906, 15.307281], [0.124388, 1.845906, 18.421296], [2.699925, 1.914198, 12.193266], [2.699925, 1.914198, 15.307281], [2.699925, 1.914198, 18.421296], [2.699925, 1.914198, -0.0], [0.081473, 5.960516, 12.193266], [0.081473, 5.960516, 15.307281], [0.081473, 5.960516, 18.421296], [2.884806, 6.1848, 12.193266], [2.884806, 6.1848, 15.307281], [2.884806, 6.1848, 18.421296], [2.884806, 6.1848, -0.0], [0.124481, 9.860143, 12.193266], [0.124481, 9.860143, 15.307281], [0.124481, 9.860143, 18.421296], [2.716073, 9.915965, 12.193266], [2.716073, 9.915965, 15.307281], [2.716073, 9.915965, 18.421296], [2.716073, 9.915965, -0.0], [4.298058, 0.012219, 10.636259], [4.298058, 0.012219, 13.750274], [4.298058, 0.012219, 16.864289], [4.298058, 0.012219, 19.978304], [1.491757, 3.828511, 13.750274], [1.491757, 3.828511, 16.864289], [1.491757, 3.828511, 19.978304], [4.354042, 3.953221, 10.636259], [4.354042, 3.953221, 13.750274], [4.354042, 3.953221, 16.864289], [4.354042, 3.953221, 19.978304], [-1.255547, 7.968567, 13.750274], [-1.255547, 7.968567, 16.864289], [-1.255547, 7.968567, 19.978304], [1.29488, 8.059449, 10.636259], [1.29488, 8.059449, 13.750274], [1.29488, 8.059449, 16.864289], [1.29488, 8.059449, 19.978304], [-1.4658, 11.780909, 13.750274], [-1.4658, 11.780909, 16.864289], [-1.4658, 11.780909, 19.978304], [2.986466, 4.070566, 12.193266], [2.986466, 4.070566, 15.307281], [2.986466, 4.070566, 18.421296], [-0.081876, 7.893461, 12.193266], [-0.081876, 7.893461, 15.307281], [-0.081876, 7.893461, 18.421296], [-0.081876, 7.893461, -0.0], [1.287049, 1.800405, 10.636259], [1.287049, 1.800405, 13.750274], [1.287049, 1.800405, 16.864289], [1.287049, 1.800405, 19.978304], [1.520232, 10.016515, 13.750274], [1.520232, 10.016515, 16.864289], [1.520232, 10.016515, 19.978304], [4.311477, 0.996902, 12.193266], [4.311477, 0.996902, 15.307281], [4.311477, 0.996902, 18.421296], [-1.484358, 10.798468, 12.193266], [-1.484358, 10.798468, 15.307281], [-1.484358, 10.798468, 18.421296], [-1.484358, 10.798468, -0.0], [0.034155, 4.96661, 10.636259], [0.034155, 4.96661, 13.750274], [0.034155, 4.96661, 16.864289], [0.034155, 4.96661, 19.978304], [2.917659, 7.170362, 13.750274], [2.917659, 7.170362, 16.864289], [2.917659, 7.170362, 19.978304]]}, "structure_after_relaxing_A": {"symbols": ["O", "O", "O", "O", "O", "O", "O", "O", "O", "O", "O", "O", "O", "O", "O", "O", "O", "O", "O", "O", "O", "O", "O", "O", "O", "O", "O", "O", "O", "O", "O", "O", "O", "O", "O", "O", "O", "O", "O", "O", "O", "O", "Ga", "Ga", "Ga", "Ga", "Ga", "Ga", "Ga", "Ga", "Ga", "Ga", "Ga", "Ga", "Ga", "Ga", "Ga", "Ga", "Ga", "Ga", "Ga", "Ga", "Ga", "Ga", "Ga", "Ga", "Ga", "Ga", "Ga", "Ga", "O", "O", "O", "O", "O", "O", "O", "O", "O", "O", "O", "O", "O", "O", "O", "O", "O", "O", "O", "O", "O", "O", "O", "O", "O", "O", "O", "O", "O", "O", "O", "O", "O", "O", "O", "O", "O", "O", "O", "O", "O", "O", "In", "In", "In", "Ga", "Ga", "Ga", "Ga", "Ga", "Ga", "Ga", "Ga", "Ga", "Ga", "Ga", "Ga", "Ga", "Ga", "Ga", "Ga", "Ga", "Ga", "Ga", "Ga", "Ga", "Ga", "Ga", "Ga", "Ga"], "cell": [[5.809, 0.0, 0.0], [-2.925066, 11.899769, 0.0], [0.0, 0.0, 21.535311]], "positions": [[0.154884, 1.898421, -0.022162], [0.157826, 1.943695, 3.028343], [0.15384, 1.95406, 6.077862], [0.154166, 1.902647, 9.120529], [2.767301, 2.061652, 3.029276], [2.766487, 2.062662, 6.077862], [2.758198, 2.045687, 9.119512], [0.057639, 5.941065, -0.003175], [0.038082, 5.907972, 3.03711], [0.036774, 5.905395, 6.077862], [0.059078, 5.943514, 9.102932], [2.844173, 5.999094, 3.028792], [2.84716, 5.994374, 6.077862], [2.856422, 6.012708, 9.14683], [0.116804, 9.84238, -0.017789], [0.116192, 9.835386, 3.034793], [0.117447, 9.837107, 6.077862], [0.118371, 9.844645, 9.116065], [2.726911, 9.951268, 3.032158], [2.730094, 9.945709, 6.077862], [2.724375, 9.932974, 9.130414], [4.305042, 0.039361, 1.504443], [4.309693, 0.04449, 4.558396], [4.30761, 0.041226, 7.597142], [1.573949, 3.886318, 1.509209], [1.57998, 3.887223, 4.558396], [1.57681, 3.886534, 7.595311], [1.539062, 3.857458, 10.55981], [4.190917, 4.01134, 1.529935], [4.192627, 3.995825, 4.558396], [4.195622, 4.003735, 7.578197], [-1.310765, 7.905817, 1.506691], [-1.308693, 7.903944, 4.558396], [-1.311822, 7.908946, 7.59744], [-1.284558, 7.935596, 10.652843], [1.306276, 8.018817, 1.508104], [1.303954, 8.012546, 4.558396], [1.306477, 8.017165, 7.595529], [-1.426279, 11.840511, 1.501732], [-1.425759, 11.855279, 4.558396], [-1.427386, 11.842905, 7.603386], [-1.445602, 11.816111, 10.66401], [2.978179, 4.056848, 0.023546], [2.982629, 4.061684, 3.043614], [2.983887, 4.061075, 6.077862], [2.97748, 4.056177, 9.076654], [-0.102383, 7.842466, 3.032745], [-0.099953, 7.838694, 6.077862], [-0.097038, 7.864724, 9.115498], [1.359895, 1.873696, 1.500097], [1.36258, 1.88881, 4.558396], [1.359407, 1.872821, 7.604285], [1.524414, 10.010784, 1.504014], [1.521354, 10.01096, 4.558396], [1.522917, 10.012633, 7.599606], [1.519672, 10.0126, 10.662368], [4.337403, 1.058497, -0.029834], [4.352358, 1.069889, 3.028863], [4.352297, 1.077577, 6.077862], [4.338119, 1.061441, 9.128388], [-1.468275, 10.823113, 3.032801], [-1.468363, 10.822192, 6.077862], [-1.47621, 10.812064, 9.127308], [-0.00686, 4.887695, 1.508192], [-0.00583, 4.872308, 4.558396], [-0.005354, 4.882927, 7.600737], [2.888169, 7.024086, 1.49786], [2.889764, 7.027461, 4.558396], [2.888956, 7.026119, 7.605232], [2.901119, 7.096918, 10.645818], [0.127042, 1.89185, 12.196318], [0.124388, 1.845906, 15.307281], [0.125087, 1.883192, 18.427332], [2.711003, 1.927027, 12.200671], [2.699925, 1.914198, 15.307281], [2.709341, 1.924056, 18.418081], [2.758926, 2.047344, -0.021373], [0.052044, 5.919752, 12.178701], [0.081473, 5.960516, 15.307281], [0.051671, 5.921904, 18.445897], [2.866276, 6.166836, 12.225147], [2.884806, 6.1848, 15.307281], [2.866748, 6.164378, 18.398342], [2.853543, 6.013476, -0.047629], [0.121505, 9.849935, 12.191664], [0.124481, 9.860143, 15.307281], [0.120388, 9.848202, 18.433402], [2.719121, 9.927866, 12.206705], [2.716073, 9.915965, 15.307281], [2.715197, 9.931557, 18.418399], [2.723223, 9.936248, -0.031624], [4.303622, 0.026572, 10.652308], [4.300487, 0.013125, 13.751418], [4.298058, 0.012219, 16.864289], [4.300326, 0.025684, 19.977357], [1.502272, 3.83064, 13.740112], [1.491757, 3.828511, 16.864289], [1.537745, 3.855965, 20.062304], [4.271534, 3.973236, 10.498621], [4.349481, 3.945407, 13.736393], [4.354042, 3.953221, 16.864289], [4.264721, 3.98052, 20.124417], [-1.254332, 7.964551, 13.750375], [-1.255547, 7.968567, 16.864289], [-1.284516, 7.930831, 19.975474], [1.297474, 8.035885, 10.652019], [1.290549, 8.055811, 13.749011], [1.29488, 8.059449, 16.864289], [1.298204, 8.034696, 19.976249], [-1.463759, 11.791846, 13.755901], [-1.4658, 11.780909, 16.864289], [-1.445757, 11.815502, 19.96601], [3.001357, 4.072635, 12.155325], [2.986466, 4.070566, 15.307281], [3.000916, 4.067269, 18.456827], [-0.088633, 7.867031, 12.191522], [-0.081876, 7.893461, 15.307281], [-0.09038, 7.869374, 18.431722], [-0.098958, 7.863374, -0.016397], [1.326018, 1.841962, 10.657524], [1.293778, 1.815467, 13.756685], [1.287049, 1.800405, 16.864289], [1.323117, 1.8431, 19.971935], [1.517997, 10.013595, 13.752082], [1.520232, 10.016515, 16.864289], [1.519972, 10.010314, 19.968199], [4.32771, 1.009187, 12.204974], [4.311477, 0.996902, 15.307281], [4.324592, 1.000807, 18.41882], [-1.478249, 10.805479, 12.204283], [-1.484358, 10.798468, 15.307281], [-1.479433, 10.803616, 18.424097], [-1.475985, 10.814894, -0.027152], [0.014574, 4.91626, 10.619278], [0.035486, 4.954298, 13.75316], [0.034155, 4.96661, 16.864289], [0.01316, 4.917807, 20.010181], [2.91629, 7.171859, 13.759532], [2.917659, 7.170362, 16.864289], [2.900571, 7.090961, 19.982975]]}}, "run_times": ["r²SCAN relaxation of a strained layer in the DFT code, 2 runs (20 atoms): 43 to 55 s each on 16 vCPUs (AMD EPYC, Intel Xeon).", "r²SCAN bands and permittivity of a strained layer in the DFT code, 2 runs (20 atoms): 321 to 545 s each on 16 vCPUs (AMD EPYC, Intel Xeon).", "r²SCAN, HSE06, dielectric-dependent hybrid and spin–orbit levels of a strained layer in the DFT code, 2 runs (20 atoms): 74 to 89 s each on 16 vCPUs (AMD EPYC).", "r²SCAN relaxation of the superlattice (140 atoms): 473 s on 16 vCPUs (AMD EPYC)."]}